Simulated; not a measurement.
{"formula": "PdC10N2H8Cl4", "space_group": "P-1", "property": "band gap", "method": {"name": "HSE06, without phonons or spin–orbit coupling, but for the values that name the coupling", "program": "dft", "known_error": ""}, "notes": ["If this gap lies between the filled and the empty d levels of Pd, excitations within that shell can absorb light far below it.", "Coordinates of k are in the reciprocal axes of the conventional cell."], "structure": {"cell": {"a": 3.805, "b": 7.792, "c": 11.361, "alpha": 107.31, "beta": 91.93, "gamma": 98.23}, "sites": [["N", "2i", 0.0406, 0.0964, 0.8542], ["H", "2i", 0.013, 0.5202, 0.2181], ["H", "2i", 0.128, 0.6634, 0.0514], ["H", "2i", 0.2028, 0.8616, 0.7469], ["H", "2i", 0.3257, 0.9806, 0.5701], ["Pd", "1a", 0, 0, 0], ["C", "2i", 0.0236, 0.7352, 0.1365], ["C", "2i", 0.0394, 0.3429, 0.7701], ["C", "2i", 0.1575, 0.9967, 0.7497], ["C", "2i", 0.1731, 0.2414, 0.6641], ["C", "2i", 0.2269, 0.0648, 0.652], ["Cl", "2i", 0.2781, 0.3362, 0.5479], ["Cl", "2i", 0.3603, 0.2641, 0.1209]], "relaxed_in": "r²SCAN+rVV10", "starting_structure": "a measured one from the Crystallography Open Database"}, "values": {"band_gap_eV": 3.6, "gap_type": "direct", "valence_top_at": "zone-boundary point k = (0.5, −0.5, 0.5)", "conduction_bottom_at": "zone-boundary point k = (0.5, −0.5, 0.5)", "least_direct_gap_eV": 3.6, "band_gap_with_spin_orbit_eV": 3.57}, "ground_state": {"method": "r²SCAN+rVV10", "program": "dft", "energy_above_hull_meV_per_atom": 279, "band_gap_eV": 2.19, "magnetic_order": "none"}, "notes_on_the_results": {"notes": ["The conduction bands are as low at a point near k = (0.5, −0.33, 0.5), to within 0.01 eV.", "The gap with spin–orbit coupling is HSE06's, less the 0.03 eV that the coupling takes from the gap in r²SCAN on this structure."]}, "run_times": {"this_property": ["HSE06 single point with band energies (25 atoms, 36 k-points, bands at 7 k-points): 23 s on 16 vCPUs (AMD EPYC).", "r²SCAN single point (25 atoms, 36 k-points): 18 s on 4 vCPUs (Intel Xeon).", "r²SCAN single point (25 atoms, 150 k-points): 12 s on 16 vCPUs (AMD EPYC).", "r²SCAN single point with band energies, 2 runs (25 atoms, 36 k-points): 6 s (bands at 24 k-points) and 12 s (bands at 140 k-points) on 16 vCPUs (AMD EPYC).", "r²SCAN+SOC single point with band energies (25 atoms, 36 k-points, with a search for the band edges over many further k-points): 11 s on 16 vCPUs (AMD EPYC).", "Together these used 18 vCPU-minutes.", "Of these, the runs added for a study of the band edges with spin–orbit coupling (methods run: r²SCAN, r²SCAN+SOC) used 12 vCPU-minutes.", "A calculation may also rest on runs that weren't added for it."]}}